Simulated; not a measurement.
{"formula": "BaB2Se6", "space_group": "Cmce", "property": "infrared spectrum", "method": {"name": "r²SCAN, from the harmonic vibrations at Γ and the Born charges", "program": "dft", "known_error": "In our tests of r²SCAN on 200 measured infrared and Raman lines of 41 crystals, half of the frequencies were within 1.6% and nine in ten within 7%, soft ones worst, but no intensity was compared with a measurement."}, "notes": ["By symmetry, the optical modes are 6Ag + 6B1g + 6B2g + 6B3g, seen in Raman spectra alone; 8B1u + 8B2u + 5B3u, seen in infrared spectra alone; and 6Au, seen in neither.", "Only a few kinds of bond are examined in naming a mode's motion, so it may also stretch others.", "The lines are at their harmonic, transverse frequencies. Stability away from Γ wasn't calculated. Intensities are areas, averaged over directions and for a mole of the formula as it's written. A relative one has the largest as 100, and is null where symmetry forbids the line. Brackets give the direction of the field that is absorbed. Only the main shares of the kinetic energy are given.", "The remaining notes are on the crystal's structure and ground state.", "The gap in r²SCAN is typically 20 to 30% too narrow, by our tests."], "caution": "Some of these results are doubtful; see the notes after them.", "values": {"infrared_active_lines": 21, "strongest_line_cm-1": 554, "its_intensity_km_per_mol": 667, "total_intensity_km_per_mol": 1631, "highest_polar_longitudinal_frequency_cm-1": 648, "lines": [{"frequency_cm-1": 1, "symmetry": "B2u (∥ b)", "relative_intensity": 0, "raman_active": false, "kinetic_energy": "Ba 59%, Se 40%"}, {"frequency_cm-1": 13, "symmetry": "B1u (∥ c)", "relative_intensity": 2, "raman_active": false, "kinetic_energy": "Se 67%, Ba 32%"}, {"frequency_cm-1": 22, "symmetry": "B1u (∥ c)", "relative_intensity": 1, "raman_active": false, "kinetic_energy": "Se 66%, Ba 32%"}, {"frequency_cm-1": 25, "symmetry": "Au", "relative_intensity": null, "raman_active": false, "kinetic_energy": "Se 75%, Ba 21%", "motion": "shifts B₂Se₆ groups"}, {"frequency_cm-1": 39, "symmetry": "Au", "relative_intensity": null, "raman_active": false, "kinetic_energy": "Ba 77%, Se 22%"}, {"frequency_cm-1": 40, "symmetry": "B3u (∥ a)", "relative_intensity": 12, "raman_active": false, "kinetic_energy": "Ba 76%, Se 23%"}, {"frequency_cm-1": 55, "symmetry": "B2u (∥ b)", "relative_intensity": 2, "raman_active": false, "kinetic_energy": "Se 78%, Ba 21%"}, {"frequency_cm-1": 59, "symmetry": "B1u (∥ c)", "relative_intensity": 3, "raman_active": false, "kinetic_energy": "Se 61%, Ba 39%"}, {"frequency_cm-1": 66, "symmetry": "B2u (∥ b)", "relative_intensity": 2, "raman_active": false, "kinetic_energy": "Se 66%, Ba 31%", "motion": "shifts B₂Se₆ groups"}, {"frequency_cm-1": 81, "symmetry": "B1u (∥ c)", "relative_intensity": 0, "raman_active": false, "kinetic_energy": "Ba 74%, Se 25%"}, {"frequency_cm-1": 85, "symmetry": "B1g", "relative_intensity": null, "raman_active": true, "kinetic_energy": "Se 99%", "motion": "turns B₂Se₆ groups"}, {"frequency_cm-1": 85, "symmetry": "B2u (∥ b)", "relative_intensity": 10, "raman_active": false, "kinetic_energy": "Ba 66%, Se 33%"}, {"frequency_cm-1": 87, "symmetry": "B3g", "relative_intensity": null, "raman_active": true, "kinetic_energy": "Se 99%", "motion": "bends B₂Se₆ groups"}, {"frequency_cm-1": 87, "symmetry": "B2g", "relative_intensity": null, "raman_active": true, "kinetic_energy": "Se 99%", "motion": "turns B₂Se₆ groups"}, {"frequency_cm-1": 89, "symmetry": "Ag", "relative_intensity": null, "raman_active": true, "kinetic_energy": "Se 100%", "motion": "bends B₂Se₆ groups"}, {"frequency_cm-1": 91, "symmetry": "B3u (∥ a)", "relative_intensity": 2, "raman_active": false, "kinetic_energy": "Se 98%", "motion": "bends B₂Se₆ groups"}, {"frequency_cm-1": 97, "symmetry": "B1g", "relative_intensity": null, "raman_active": true, "kinetic_energy": "Se 93%", "motion": "bends B₂Se₆ groups"}, {"frequency_cm-1": 105, "symmetry": "Au", "relative_intensity": null, "raman_active": false, "kinetic_energy": "Se 98%", "motion": "bends B₂Se₆ groups"}, {"frequency_cm-1": 106, "symmetry": "B2g", "relative_intensity": null, "raman_active": true, "kinetic_energy": "Se 94%", "motion": "bends B₂Se₆ groups"}, {"frequency_cm-1": 133, "symmetry": "B3u (∥ a)", "relative_intensity": 0, "raman_active": false, "kinetic_energy": "Se 97%", "motion": "bends B₂Se₆ groups"}, {"frequency_cm-1": 136, "symmetry": "Au", "relative_intensity": null, "raman_active": false, "kinetic_energy": "Se 98%", "motion": "bends B₂Se₆ groups"}, {"frequency_cm-1": 142, "symmetry": "B1u (∥ c)", "relative_intensity": 0, "raman_active": false, "kinetic_energy": "Se 96%", "motion": "bends B₂Se₆ groups"}, {"frequency_cm-1": 142, "symmetry": "B3g", "relative_intensity": null, "raman_active": true, "kinetic_energy": "Se 100%", "motion": "bends B₂Se₆ groups"}, {"frequency_cm-1": 144, "symmetry": "Ag", "relative_intensity": null, "raman_active": true, "kinetic_energy": "Se 100%", "motion": "bends B₂Se₆ groups"}, {"frequency_cm-1": 145, "symmetry": "B2u (∥ b)", "relative_intensity": 0, "raman_active": false, "kinetic_energy": "Se 97%", "motion": "bends B₂Se₆ groups"}, {"frequency_cm-1": 165, "symmetry": "B1u (∥ c)", "relative_intensity": 0, "raman_active": false, "kinetic_energy": "Se 97%", "motion": "bends B₂Se₆ groups"}, {"frequency_cm-1": 169, "symmetry": "B2u (∥ b)", "relative_intensity": 4, "raman_active": false, "kinetic_energy": "Se 97%", "motion": "bends B₂Se₆ groups"}, {"frequency_cm-1": 171, "symmetry": "B1g", "relative_intensity": null, "raman_active": true, "kinetic_energy": "Se 97%", "motion": "bends B₂Se₆ groups"}, {"frequency_cm-1": 175, "symmetry": "B2g", "relative_intensity": null, "raman_active": true, "kinetic_energy": "Se 97%", "motion": "bends B₂Se₆ groups"}, {"frequency_cm-1": 186, "symmetry": "Ag", "relative_intensity": null, "raman_active": true, "kinetic_energy": "Se 98%", "motion": "bends B₂Se₆ groups"}, {"frequency_cm-1": 189, "symmetry": "B3g", "relative_intensity": null, "raman_active": true, "kinetic_energy": "Se 98%", "motion": "bends B₂Se₆ groups"}, {"frequency_cm-1": 219, "symmetry": "B3u (∥ a)", "relative_intensity": 2, "raman_active": false, "kinetic_energy": "Se 100%", "motion": "stretches B–Se"}, {"frequency_cm-1": 221, "symmetry": "Au", "relative_intensity": null, "raman_active": false, "kinetic_energy": "Se 100%", "motion": "stretches B–Se"}, {"frequency_cm-1": 239, "symmetry": "B3g", "relative_intensity": null, "raman_active": true, "kinetic_energy": "Se 100%", "motion": "stretches B–Se symmetrically"}, {"frequency_cm-1": 240, "symmetry": "Ag", "relative_intensity": null, "raman_active": true, "kinetic_energy": "Se 100%", "motion": "stretches B–Se symmetrically"}, {"frequency_cm-1": 277, "symmetry": "B1g", "relative_intensity": null, "raman_active": true, "kinetic_energy": "Se 100%", "motion": "turns B₂Se₆ groups"}, {"frequency_cm-1": 280, "symmetry": "B3g", "relative_intensity": null, "raman_active": true, "kinetic_energy": "Se 100%", "motion": "stretches Se–Se"}, {"frequency_cm-1": 280, "symmetry": "B2g", "relative_intensity": null, "raman_active": true, "kinetic_energy": "Se 100%", "motion": "turns B₂Se₆ groups"}, {"frequency_cm-1": 283, "symmetry": "Ag", "relative_intensity": null, "raman_active": true, "kinetic_energy": "Se 100%", "motion": "stretches Se–Se"}, {"frequency_cm-1": 540, "symmetry": "B1g", "relative_intensity": null, "raman_active": true, "kinetic_energy": "B 97%", "motion": "stretches B–Se antisymmetrically"}, {"frequency_cm-1": 543, "symmetry": "B2g", "relative_intensity": null, "raman_active": true, "kinetic_energy": "B 97%", "motion": "stretches B–Se antisymmetrically"}, {"frequency_cm-1": 553, "symmetry": "Au", "relative_intensity": null, "raman_active": false, "kinetic_energy": "B 93%", "motion": "stretches B–Se"}, {"frequency_cm-1": 554, "symmetry": "B3u (∥ a)", "relative_intensity": 100, "raman_active": false, "kinetic_energy": "B 93%", "motion": "stretches B–Se"}, {"frequency_cm-1": 573, "symmetry": "B2u (∥ b)", "relative_intensity": 15, "raman_active": false, "kinetic_energy": "B 93%", "motion": "stretches B–Se"}, {"frequency_cm-1": 574, "symmetry": "B1u (∥ c)", "relative_intensity": 6, "raman_active": false, "kinetic_energy": "B 93%", "motion": "stretches B–Se"}, {"frequency_cm-1": 631, "symmetry": "B1u (∥ c)", "relative_intensity": 10, "raman_active": false, "kinetic_energy": "B 94%", "motion": "stretches B–Se antisymmetrically"}, {"frequency_cm-1": 633, "symmetry": "B2u (∥ b)", "relative_intensity": 70, "raman_active": false, "kinetic_energy": "B 94%", "motion": "stretches B–Se antisymmetrically"}, {"frequency_cm-1": 637, "symmetry": "B1g", "relative_intensity": null, "raman_active": true, "kinetic_energy": "B 93%", "motion": "stretches B–Se antisymmetrically"}, {"frequency_cm-1": 640, "symmetry": "Ag", "relative_intensity": null, "raman_active": true, "kinetic_energy": "B 97%", "motion": "stretches B–Se symmetrically"}, {"frequency_cm-1": 643, "symmetry": "B3g", "relative_intensity": null, "raman_active": true, "kinetic_energy": "B 97%", "motion": "stretches B–Se symmetrically"}, {"frequency_cm-1": 645, "symmetry": "B2g", "relative_intensity": null, "raman_active": true, "kinetic_energy": "B 94%", "motion": "stretches B–Se antisymmetrically"}]}, "structure": {"cell": {"a": 11.398, "b": 7.715, "c": 10.515}, "sites": [["Ba", "4a", 0, 0, 0], ["B", "8d", 0.3867, 0, 0], ["Se", "8f", 0, 0.0993, 0.3634], ["Se", "16g", 0.208, 0.1853, 0.5921]], "relaxed_in": "r²SCAN", "starting_structure": "a measured one from the Crystallography Open Database"}, "ground_state": {"method": "r²SCAN", "program": "dft", "energy_above_hull_meV_per_atom": 4, "magnetic_order": "none"}, "notes_on_the_results": {"notes": ["The Born charges, as means over directions and each element's atoms, are 2.91 for Ba, 1.32 for B and −0.93 for Se. A line's dipole needn't follow from the mean Born charges, since their principal values run from 2.09 to 3.45 for Ba, from 0.47 to 1.81 for B and from −1.76 to −0.13 for Se.", "The polar mode at 1 cm⁻¹ is so soft that a small error in the forces would move it far.", "The lowest vibration at Γ, at 1 cm⁻¹, is too near zero to tell whether the crystal would distort."]}, "run_times": {"this_property": ["r²SCAN DFPT Γ-point phonons, permittivity and Born charges with their ground state (18 atoms, 32 k-points, further k-points of its own for the field's response): 1.8 min on 16 vCPUs (AMD EPYC).", "r²SCAN DFPT Γ-point phonons with their ground state (18 atoms, 144 k-points): 2.5 min on 16 vCPUs (AMD EPYC).", "Together these used 68 vCPU-minutes."]}}